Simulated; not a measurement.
{"material": "amorphous Si₀.₆Hf₀.₄O₁.₂₂N₀.₅₂ on 4H-SiC", "family": "amorphous insulators on GaN and silicon carbide", "design": {"channel": "4H-SiC", "host": "Si", "guest": "Hf", "share": 0.4, "nitrogen": 0.3}, "what": "one periodic stack of amorphous Si₀.₆Hf₀.₄O₁.₂₂N₀.₅₂ and 4H-SiC(0001), with two interfaces", "formula": "Hf16C120H24N24O56Si144", "method": "Quenched from the melt with the learned potential PET-MAD, and partly relaxed in r²SCAN with the channel's inner planes held. The barriers use this stack's line-up, HSE06 edges for the channel, and dielectric-dependent PBE0 edges for the vibrating glass. The channel is two mirrored halves, whose backs are capped with hydrogen and face each other across a gap.", "check_against_measurements": {"summary": "Barriers for holes were compared with 18 photoemission values from three groups, mostly of simple oxides on GaN. A change of insulator within one group's values was 0.63 eV off, against 1.03 eV for predicting no change, but among the metal oxides alone it was hardly better than predicting no change. Barriers for electrons failed the same check (1.6 eV off, no better than no change), and oxynitrides, the interface's own dipole and the other properties are unchecked.", "properties": {"barrier for holes": {"bar": "missed, with an error in a change of 0.63 eV, where 0.5 was allowed and predicting no change gives 1.03", "least_change_taken_as_resolved": "0.65 eV"}}, "failed": {"barrier for electrons": "an error in a change of 1.63 eV, against a bar of 0.50 and 1.60 for predicting no change"}}, "known_limit": "Against 12 measured cases on GaN and SiC, ten of this method's conduction edges were within about 0.8 eV, as often high as low. MgO's was about 3 eV too low, and that of an oxide of Al and Ti 1.5 eV too high. So a change in the barrier for electrons between insulators was no better than predicting none.", "caveats": ["By our own rule, a cell is partly crystallised if its cations' strongest Bragg peak is over half a perfect crystal's. Glassy ones have 0.15 to 0.4 of it, and some lie between.", "The hybrid's gaps of these glasses can miss those of real films by about 2 eV either way. Silica's is 9.9 eV against a measured 8.9 (Afanas'ev and Stesmans, 2000), and MgO's barriers on GaN are 2.3 eV for holes and 0.1 for electrons, against a measured 1.2 and 2.8 (Supardan and colleagues, 2019)."], "against_photoemission": "This very pair wasn't compared. In the check's SiO₂ on 4H-SiC, the insulator's conduction edge over the channel's valence edge is 0.13 eV above one group's measured value, and the barrier for holes is 0.88 eV above one group's measured value. Nitrogen moves the valence edge, and this design may miss by another amount.", "quench_ps": 13.8, "partly_crystallised": false, "strongest_bragg_peak_of_the_cations": 0.209, "barriers_ev": {"electrons": 0.727, "holes": 1.983}, "r2scan_gap_at_one_k_point_ev": 2.846, "largest_force_left_ev_angstrom": 0.079, "structure_from_learned_potential": {"lattice_angstrom": [[9.228, 5.328, 0.0], [-9.228, 5.328, 0.0], [0.0, 0.0, 45.629]], "sites_fractional": [["Si", 0.9931, 0.4953, 0.6004], ["Si", 0.1593, 0.8275, 0.6018], ["Si", 0.0007, 0.0068, 0.6028], ["Si", 0.163, 0.3355, 0.6002], ["Si", 0.3266, 0.6676, 0.5986], ["Si", 0.3303, 0.17, 0.6007], ["Si", 0.4915, 0.5037, 0.6006], ["Si", 0.6656, 0.8388, 0.6009], ["Si", 0.5005, 0.0031, 0.6016], ["Si", 0.6596, 0.338, 0.6014], ["Si", 0.8238, 0.6647, 0.6025], ["Si", 0.8296, 0.169, 0.5986], ["C", 0.1597, 0.6647, 0.5861], ["C", 0.3294, 0.9986, 0.5891], ["C", 0.1645, 0.169, 0.5866], ["C", 0.3278, 0.5021, 0.5863], ["C", 0.4965, 0.8346, 0.5871], ["C", 0.4951, 0.3367, 0.5866], ["C", 0.6624, 0.6697, 0.5873], ["C", 0.8329, 0.0019, 0.5867], ["C", 0.6618, 0.1708, 0.5868], ["C", 0.8294, 0.5014, 0.5876], ["C", 0.9946, 0.834, 0.5896], ["C", 0.9967, 0.3335, 0.5857], ["Si", 0.1651, 0.6661, 0.5451], ["Si", 0.3327, 0.9995, 0.5463], ["Si", 0.166, 0.1669, 0.5455], ["Si", 0.3325, 0.5, 0.5451], ["Si", 0.4996, 0.8337, 0.5455], ["Si", 0.4992, 0.3339, 0.5455], ["Si", 0.6663, 0.6674, 0.5458], ["Si", 0.8339, 0.0001, 0.5455], ["Si", 0.6655, 0.1678, 0.5455], ["Si", 0.8326, 0.5003, 0.5458], ["Si", 0.9987, 0.8333, 0.5465], ["Si", 0.9996, 0.3334, 0.5449], ["C", 0.1667, 0.5, 0.5317], ["C", 0.3333, 0.8333, 0.5317], ["C", 0.1667, 1.0, 0.5317], ["C", 0.3333, 0.3333, 0.5317], ["C", 0.5, 0.6667, 0.5317], ["C", 0.5, 0.1667, 0.5317], ["C", 0.6667, 0.5, 0.5317], ["C", 0.8333, 0.8333, 0.5317], ["C", 0.6667, 1.0, 0.5317], ["C", 0.8333, 0.3333, 0.5317], ["C", 0.0, 0.6667, 0.5317], ["C", 0.0, 0.1667, 0.5317], ["Si", 0.1667, 0.5, 0.4902], ["Si", 0.3333, 0.8333, 0.4902], ["Si", 0.1667, 1.0, 0.4902], ["Si", 0.3333, 0.3333, 0.4902], ["Si", 0.5, 0.6667, 0.4902], ["Si", 0.5, 0.1667, 0.4902], ["Si", 0.6667, 0.5, 0.4902], ["Si", 0.8333, 0.8333, 0.4902], ["Si", 0.6667, 1.0, 0.4902], ["Si", 0.8333, 0.3333, 0.4902], ["Si", 0.0, 0.6667, 0.4902], ["Si", 0.0, 0.1667, 0.4902], ["C", 0.1667, 0.6667, 0.4764], ["C", 0.3333, 0.0, 0.4764], ["C", 0.1667, 0.1667, 0.4764], ["C", 0.3333, 0.5, 0.4764], ["C", 0.5, 0.8333, 0.4764], ["C", 0.5, 0.3333, 0.4764], ["C", 0.6667, 0.6667, 0.4764], ["C", 0.8333, 0.0, 0.4764], ["C", 0.6667, 0.1667, 0.4764], ["C", 0.8333, 0.5, 0.4764], ["C", 0.0, 0.8333, 0.4764], ["C", 0.0, 0.3333, 0.4764], ["Si", 0.1667, 0.6667, 0.435], ["Si", 0.3333, 0.0, 0.435], ["Si", 0.1667, 0.1667, 0.435], ["Si", 0.3333, 0.5, 0.435], ["Si", 0.5, 0.8333, 0.435], ["Si", 0.5, 0.3333, 0.435], ["Si", 0.6667, 0.6667, 0.435], ["Si", 0.8333, 0.0, 0.435], ["Si", 0.6667, 0.1667, 0.435], ["Si", 0.8333, 0.5, 0.435], ["Si", 0.0, 0.8333, 0.435], ["Si", 0.0, 0.3333, 0.435], ["C", 1.0, 0.5, 0.4214], ["C", 0.1667, 0.8333, 0.4214], ["C", 0.0, 0.0, 0.4214], ["C", 0.1667, 0.3333, 0.4214], ["C", 0.3333, 0.6667, 0.4214], ["C", 0.3333, 0.1667, 0.4214], ["C", 0.5, 0.5, 0.4214], ["C", 0.6667, 0.8333, 0.4214], ["C", 0.5, 1.0, 0.4214], ["C", 0.6667, 0.3333, 0.4214], ["C", 0.8333, 0.6667, 0.4214], ["C", 0.8333, 0.1667, 0.4214], ["Si", 1.0, 0.5, 0.3799], ["Si", 0.1667, 0.8333, 0.3799], ["Si", 0.0, 0.0, 0.3799], ["Si", 0.1667, 0.3333, 0.3799], ["Si", 0.3333, 0.6667, 0.3799], ["Si", 0.3333, 0.1667, 0.3799], ["Si", 0.5, 0.5, 0.3799], ["Si", 0.6667, 0.8333, 0.3799], ["Si", 0.5, 1.0, 0.3799], ["Si", 0.6667, 0.3333, 0.3799], ["Si", 0.8333, 0.6667, 0.3799], ["Si", 0.8333, 0.1667, 0.3799], ["C", 0.1667, 0.6667, 0.366], ["C", 0.3333, 0.0, 0.366], ["C", 0.1667, 0.1667, 0.366], ["C", 0.3333, 0.5, 0.366], ["C", 0.5, 0.8333, 0.366], ["C", 0.5, 0.3333, 0.366], ["C", 0.6667, 0.6667, 0.366], ["C", 0.8333, 0.0, 0.366], ["C", 0.6667, 0.1667, 0.366], ["C", 0.8333, 0.5, 0.366], ["C", 0.0, 0.8333, 0.366], ["C", 0.0, 0.3333, 0.366], ["H", 0.1667, 0.6667, 0.3426], ["H", 0.3333, 0.0, 0.3426], ["H", 0.1667, 0.1667, 0.3426], ["H", 0.3333, 0.5, 0.3426], ["H", 0.5, 0.8333, 0.3426], ["H", 0.5, 0.3333, 0.3426], ["H", 0.6667, 0.6667, 0.3426], ["H", 0.8333, 0.0, 0.3426], ["H", 0.6667, 0.1667, 0.3426], ["H", 0.8333, 0.5, 0.3426], ["H", 0.0, 0.8333, 0.3426], ["H", 0.0, 0.3333, 0.3426], ["Si", 0.9976, 0.4988, 0.9986], ["Si", 0.1786, 0.8404, 0.998], ["Si", 0.0027, 0.9999, 0.0002], ["Si", 0.1707, 0.3357, 0.0005], ["Si", 0.3397, 0.6666, 0.0005], ["Si", 0.3374, 0.1736, 0.9998], ["Si", 0.5041, 0.5022, 0.0018], ["Si", 0.675, 0.8365, 0.0006], ["Si", 0.5096, 0.9994, 0.0006], ["Si", 0.6661, 0.33, 0.0019], ["Si", 0.8364, 0.663, 0.9981], ["Si", 0.8357, 0.1712, 0.9989], ["C", 0.1693, 0.6683, 0.0116], ["C", 0.3412, 0.0055, 0.0123], ["C", 0.168, 0.1668, 0.0138], ["C", 0.3358, 0.5004, 0.015], ["C", 0.5051, 0.8327, 0.0147], ["C", 0.5019, 0.3348, 0.015], ["C", 0.6727, 0.6683, 0.0134], ["C", 0.8391, 0.0044, 0.0137], ["C", 0.6702, 0.166, 0.015], ["C", 0.8342, 0.4986, 0.0141], ["C", 0.0059, 0.8335, 0.0121], ["C", 0.004, 0.3364, 0.0128], ["Si", 0.1666, 0.667, 0.0543], ["Si", 0.3346, 0.0011, 0.0547], ["Si", 0.1666, 0.1665, 0.0552], ["Si", 0.3335, 0.5001, 0.0557], ["Si", 0.5011, 0.8333, 0.0555], ["Si", 0.5, 0.3333, 0.0557], ["Si", 0.668, 0.6669, 0.055], ["Si", 0.8343, 0.0011, 0.0551], ["Si", 0.6673, 0.1662, 0.0556], ["Si", 0.8336, 0.5001, 0.0551], ["Si", 0.0012, 0.8331, 0.0544], ["Si", 0.0005, 0.334, 0.0547], ["C", 0.1667, 0.5, 0.0689], ["C", 0.3333, 0.8333, 0.0689], ["C", 0.1667, 1.0, 0.0689], ["C", 0.3333, 0.3333, 0.0689], ["C", 0.5, 0.6667, 0.0689], ["C", 0.5, 0.1667, 0.0689], ["C", 0.6667, 0.5, 0.0689], ["C", 0.8333, 0.8333, 0.0689], ["C", 0.6667, 1.0, 0.0689], ["C", 0.8333, 0.3333, 0.0689], ["C", 0.0, 0.6667, 0.0689], ["C", 0.0, 0.1667, 0.0689], ["Si", 0.1667, 0.5, 0.1104], ["Si", 0.3333, 0.8333, 0.1104], ["Si", 0.1667, 1.0, 0.1104], ["Si", 0.3333, 0.3333, 0.1104], ["Si", 0.5, 0.6667, 0.1104], ["Si", 0.5, 0.1667, 0.1104], ["Si", 0.6667, 0.5, 0.1104], ["Si", 0.8333, 0.8333, 0.1104], ["Si", 0.6667, 1.0, 0.1104], ["Si", 0.8333, 0.3333, 0.1104], ["Si", 0.0, 0.6667, 0.1104], ["Si", 0.0, 0.1667, 0.1104], ["C", 0.1667, 0.6667, 0.1242], ["C", 0.3333, 0.0, 0.1242], ["C", 0.1667, 0.1667, 0.1242], ["C", 0.3333, 0.5, 0.1242], ["C", 0.5, 0.8333, 0.1242], ["C", 0.5, 0.3333, 0.1242], ["C", 0.6667, 0.6667, 0.1242], ["C", 0.8333, 0.0, 0.1242], ["C", 0.6667, 0.1667, 0.1242], ["C", 0.8333, 0.5, 0.1242], ["C", 0.0, 0.8333, 0.1242], ["C", 0.0, 0.3333, 0.1242], ["Si", 0.1667, 0.6667, 0.1656], ["Si", 0.3333, 0.0, 0.1656], ["Si", 0.1667, 0.1667, 0.1656], ["Si", 0.3333, 0.5, 0.1656], ["Si", 0.5, 0.8333, 0.1656], ["Si", 0.5, 0.3333, 0.1656], ["Si", 0.6667, 0.6667, 0.1656], ["Si", 0.8333, 0.0, 0.1656], ["Si", 0.6667, 0.1667, 0.1656], ["Si", 0.8333, 0.5, 0.1656], ["Si", 0.0, 0.8333, 0.1656], ["Si", 0.0, 0.3333, 0.1656], ["C", 1.0, 0.5, 0.1792], ["C", 0.1667, 0.8333, 0.1792], ["C", 0.0, 0.0, 0.1792], ["C", 0.1667, 0.3333, 0.1792], ["C", 0.3333, 0.6667, 0.1792], ["C", 0.3333, 0.1667, 0.1792], ["C", 0.5, 0.5, 0.1792], ["C", 0.6667, 0.8333, 0.1792], ["C", 0.5, 1.0, 0.1792], ["C", 0.6667, 0.3333, 0.1792], ["C", 0.8333, 0.6667, 0.1792], ["C", 0.8333, 0.1667, 0.1792], ["Si", 1.0, 0.5, 0.2207], ["Si", 0.1667, 0.8333, 0.2207], ["Si", 0.0, 0.0, 0.2207], ["Si", 0.1667, 0.3333, 0.2207], ["Si", 0.3333, 0.6667, 0.2207], ["Si", 0.3333, 0.1667, 0.2207], ["Si", 0.5, 0.5, 0.2207], ["Si", 0.6667, 0.8333, 0.2207], ["Si", 0.5, 1.0, 0.2207], ["Si", 0.6667, 0.3333, 0.2207], ["Si", 0.8333, 0.6667, 0.2207], ["Si", 0.8333, 0.1667, 0.2207], ["C", 0.1667, 0.6667, 0.2345], ["C", 0.3333, 0.0, 0.2345], ["C", 0.1667, 0.1667, 0.2345], ["C", 0.3333, 0.5, 0.2345], ["C", 0.5, 0.8333, 0.2345], ["C", 0.5, 0.3333, 0.2345], ["C", 0.6667, 0.6667, 0.2345], ["C", 0.8333, 0.0, 0.2345], ["C", 0.6667, 0.1667, 0.2345], ["C", 0.8333, 0.5, 0.2345], ["C", 0.0, 0.8333, 0.2345], ["C", 0.0, 0.3333, 0.2345], ["H", 0.1667, 0.6667, 0.258], ["H", 0.3333, 0.0, 0.258], ["H", 0.1667, 0.1667, 0.258], ["H", 0.3333, 0.5, 0.258], ["H", 0.5, 0.8333, 0.258], ["H", 0.5, 0.3333, 0.258], ["H", 0.6667, 0.6667, 0.258], ["H", 0.8333, 0.0, 0.258], ["H", 0.6667, 0.1667, 0.258], ["H", 0.8333, 0.5, 0.258], ["H", 0.0, 0.8333, 0.258], ["H", 0.0, 0.3333, 0.258], ["Si", 0.5589, 0.0932, 0.8605], ["Si", 0.2273, 0.3826, 0.7295], ["Hf", 0.7081, 0.868, 0.8786], ["O", 0.3345, 0.2026, 0.964], ["O", 0.9974, 0.9928, 0.9632], ["Hf", 0.1857, 0.1868, 0.662], ["Si", 0.3426, 0.3514, 0.9514], ["O", 0.3705, 0.512, 0.8657], ["Hf", 0.6533, 0.6742, 0.7159], ["N", 0.1153, 0.1352, 0.8054], ["O", 0.6716, 0.8699, 0.6364], ["O", 0.1388, 0.8601, 0.7041], ["O", 0.5793, 0.9529, 0.8688], ["O", 0.2639, 0.7495, 0.7834], ["Si", 0.7659, 0.7473, 0.818], ["O", 0.2037, 0.8678, 0.9612], ["O", 0.5318, 0.0104, 0.6372], ["N", 0.8285, 0.1731, 0.6362], ["O", 0.9803, 0.2535, 0.6839], ["O", 0.6544, 0.2404, 0.8795], ["O", 0.5246, 0.9892, 0.9648], ["Si", 0.6396, 0.1921, 0.7628], ["O", 0.2746, 0.0223, 0.8077], ["O", 0.7698, 0.4113, 0.9175], ["O", 0.3364, 0.3257, 0.7421], ["O", 0.5878, 0.1656, 0.7278], ["O", 0.325, 0.175, 0.6363], ["O", 0.4861, 0.4878, 0.9661], ["O", 0.0346, 0.1812, 0.9035], ["O", 0.2306, 0.0437, 0.749], ["O", 0.9955, 0.6303, 0.8056], ["Si", 0.6796, 0.0177, 0.6512], ["Si", 0.985, 0.3145, 0.651], ["N", 0.0041, 0.4837, 0.6389], ["Si", 0.6364, 0.499, 0.6516], ["N", 0.6792, 0.5689, 0.8063], ["Si", 0.3109, 0.9385, 0.9303], ["Si", 0.9752, 0.6611, 0.841], ["O", 0.8529, 0.5142, 0.859], ["Hf", 0.3535, 0.7753, 0.8683], ["O", 0.8156, 0.3067, 0.7623], ["Si", 0.2208, 0.1126, 0.8303], ["N", 0.5398, 0.6959, 0.9038], ["O", 0.0222, 0.0288, 0.6387], ["Hf", 0.4152, 0.9478, 0.8086], ["N", 0.182, 0.939, 0.9098], ["Hf", 0.5513, 0.934, 0.7233], ["N", 0.6528, 0.5228, 0.7439], ["N", 0.1822, 0.6339, 0.6868], ["N", 0.5887, 0.4689, 0.8778], ["Hf", 0.6597, 0.1824, 0.9367], ["O", 0.359, 0.6714, 0.9652], ["O", 0.1462, 0.7876, 0.6374], ["Hf", 0.9903, 0.8316, 0.9319], ["Hf", 0.2999, 0.1986, 0.7781], ["Hf", 0.4894, 0.4816, 0.8357], ["N", 0.1385, 0.7516, 0.8589], ["Hf", 0.5173, 0.8032, 0.9388], ["O", 0.9094, 0.1904, 0.797], ["Si", 0.0061, 0.056, 0.879], ["O", 0.6533, 0.3132, 0.9667], ["O", 0.3856, 0.4879, 0.7979], ["N", 0.8931, 0.9045, 0.9021], ["O", 0.3452, 0.1552, 0.6968], ["N", 0.8309, 0.1812, 0.9618], ["Hf", 0.8953, 0.0717, 0.9359], ["Si", 0.8873, 0.5432, 0.9412], ["Si", 0.6996, 0.9319, 0.7723], ["O", 0.1922, 0.3394, 0.9643], ["O", 0.345, 0.8379, 0.7263], ["Si", 0.2026, 0.0259, 0.714], ["O", 0.4139, 0.7729, 0.8261], ["Si", 0.0926, 0.6308, 0.7782], ["O", 0.0605, 0.2827, 0.7437], ["O", 0.3039, 0.6613, 0.6357], ["N", 0.49, 0.5139, 0.6385], ["Si", 0.9659, 0.3079, 0.7709], ["O", 0.7883, 0.6391, 0.6382], ["N", 0.3744, 0.9833, 0.8615], ["O", 0.9754, 0.4899, 0.9626], ["O", 0.3649, 0.3885, 0.9172], ["O", 0.0693, 0.6548, 0.7437], ["N", 0.8457, 0.654, 0.961], ["O", 0.5889, 0.1226, 0.8261], ["O", 0.6878, 0.8442, 0.9648], ["Si", 0.4714, 0.5166, 0.8943], ["N", 0.6098, 0.4864, 0.6883], ["Si", 0.6394, 0.4665, 0.7771], ["O", 0.2602, 0.3832, 0.6944], ["Hf", 0.884, 0.0577, 0.7062], ["O", 0.2911, 0.5443, 0.7413], ["N", 0.8915, 0.0416, 0.8513], ["Si", 0.7176, 0.4219, 0.8822], ["O", 0.6962, 0.0019, 0.9172], ["O", 0.4543, 0.0941, 0.925], ["N", 0.8029, 0.9051, 0.7979], ["O", 0.3543, 0.821, 0.9152], ["O", 0.7933, 0.0408, 0.7449], ["Hf", 0.3651, 0.5627, 0.6681], ["Si", 0.1791, 0.7363, 0.7147], ["O", 0.6455, 0.7259, 0.8432], ["Si", 0.144, 0.6458, 0.6522], ["N", 0.1529, 0.3378, 0.6384], ["Hf", 0.5233, 0.3242, 0.7185], ["N", 0.1463, 0.0443, 0.8622], ["O", 0.9108, 0.772, 0.8353], ["O", 0.0903, 0.0793, 0.7019], ["N", 0.5784, 0.7759, 0.7544], ["N", 0.6873, 0.0108, 0.6877], ["O", 0.9876, 0.6555, 0.9163], ["N", 0.5448, 0.2795, 0.7749], ["N", 0.5819, 0.013, 0.774], ["O", 0.0805, 0.4712, 0.7819], ["Hf", 0.3854, 0.6466, 0.7773], ["O", 0.3755, 0.2658, 0.8282], ["Si", 0.9365, 0.0713, 0.8151], ["Si", 0.2006, 0.9259, 0.8738], ["O", 0.5016, 0.7063, 0.6956], ["O", 0.6453, 0.3603, 0.637], ["O", 0.8294, 0.8485, 0.7082]]}, "structure_after_r2scan": {"lattice_angstrom": [[9.228, 5.328, 0.0], [-9.228, 5.328, 0.0], [0.0, 0.0, 45.629]], "sites_fractional": [["Si", 0.9925, 0.4932, 0.6004], ["Si", 0.1589, 0.8254, 0.6018], ["Si", 0.9999, 0.0044, 0.6024], ["Si", 0.1628, 0.3336, 0.6002], ["Si", 0.3268, 0.6664, 0.5985], ["Si", 0.3301, 0.1681, 0.6006], ["Si", 0.4918, 0.5022, 0.6007], ["Si", 0.6654, 0.8374, 0.6004], ["Si", 0.5001, 0.0013, 0.6015], ["Si", 0.6591, 0.3356, 0.601], ["Si", 0.8231, 0.6623, 0.6025], ["Si", 0.8287, 0.1671, 0.5986], ["C", 0.1596, 0.6632, 0.5861], ["C", 0.3289, 0.9968, 0.5892], ["C", 0.1642, 0.1673, 0.5865], ["C", 0.3278, 0.5007, 0.5864], ["C", 0.496, 0.8331, 0.5869], ["C", 0.4946, 0.3349, 0.5865], ["C", 0.6623, 0.6684, 0.5873], ["C", 0.8327, 0.0007, 0.5865], ["C", 0.6613, 0.169, 0.5867], ["C", 0.8292, 0.4997, 0.5875], ["C", 0.9943, 0.8319, 0.5897], ["C", 0.9962, 0.3317, 0.5858], ["Si", 0.165, 0.6658, 0.5451], ["Si", 0.3326, 0.9991, 0.5463], ["Si", 0.166, 0.1668, 0.5455], ["Si", 0.3326, 0.4997, 0.5451], ["Si", 0.4994, 0.8333, 0.5454], ["Si", 0.499, 0.3337, 0.5455], ["Si", 0.6662, 0.6672, 0.5458], ["Si", 0.834, 0.9999, 0.5454], ["Si", 0.6654, 0.1674, 0.5454], ["Si", 0.8327, 0.4999, 0.5458], ["Si", 0.9985, 0.8329, 0.5465], ["Si", 0.9994, 0.3329, 0.5449], ["C", 0.1667, 0.5, 0.5317], ["C", 0.3333, 0.8333, 0.5317], ["C", 0.1667, 1.0, 0.5317], ["C", 0.3333, 0.3333, 0.5317], ["C", 0.5, 0.6667, 0.5317], ["C", 0.5, 0.1667, 0.5317], ["C", 0.6667, 0.5, 0.5317], ["C", 0.8333, 0.8333, 0.5317], ["C", 0.6667, 1.0, 0.5317], ["C", 0.8333, 0.3333, 0.5317], ["C", 0.0, 0.6667, 0.5317], ["C", 0.0, 0.1667, 0.5317], ["Si", 0.1667, 0.5, 0.4902], ["Si", 0.3333, 0.8333, 0.4902], ["Si", 0.1667, 1.0, 0.4902], ["Si", 0.3333, 0.3333, 0.4902], ["Si", 0.5, 0.6667, 0.4902], ["Si", 0.5, 0.1667, 0.4902], ["Si", 0.6667, 0.5, 0.4902], ["Si", 0.8333, 0.8333, 0.4902], ["Si", 0.6667, 1.0, 0.4902], ["Si", 0.8333, 0.3333, 0.4902], ["Si", 0.0, 0.6667, 0.4902], ["Si", 0.0, 0.1667, 0.4902], ["C", 0.1667, 0.6667, 0.4764], ["C", 0.3333, 0.0, 0.4764], ["C", 0.1667, 0.1667, 0.4764], ["C", 0.3333, 0.5, 0.4764], ["C", 0.5, 0.8333, 0.4764], ["C", 0.5, 0.3333, 0.4764], ["C", 0.6667, 0.6667, 0.4764], ["C", 0.8333, 0.0, 0.4764], ["C", 0.6667, 0.1667, 0.4764], ["C", 0.8333, 0.5, 0.4764], ["C", 0.0, 0.8333, 0.4764], ["C", 0.0, 0.3333, 0.4764], ["Si", 0.1667, 0.6667, 0.435], ["Si", 0.3333, 0.0, 0.435], ["Si", 0.1667, 0.1667, 0.435], ["Si", 0.3333, 0.5, 0.435], ["Si", 0.5, 0.8333, 0.435], ["Si", 0.5, 0.3333, 0.435], ["Si", 0.6667, 0.6667, 0.435], ["Si", 0.8333, 0.0, 0.435], ["Si", 0.6667, 0.1667, 0.435], ["Si", 0.8333, 0.5, 0.435], ["Si", 0.0, 0.8333, 0.435], ["Si", 0.0, 0.3333, 0.435], ["C", 1.0, 0.5, 0.4214], ["C", 0.1667, 0.8333, 0.4214], ["C", 0.0, 0.0, 0.4214], ["C", 0.1667, 0.3333, 0.4214], ["C", 0.3333, 0.6667, 0.4214], ["C", 0.3333, 0.1667, 0.4214], ["C", 0.5, 0.5, 0.4214], ["C", 0.6667, 0.8333, 0.4214], ["C", 0.5, 1.0, 0.4214], ["C", 0.6667, 0.3333, 0.4214], ["C", 0.8333, 0.6667, 0.4214], ["C", 0.8333, 0.1667, 0.4214], ["Si", 1.0, 0.5, 0.3799], ["Si", 0.1667, 0.8333, 0.3799], ["Si", 0.0, 0.0, 0.3799], ["Si", 0.1667, 0.3333, 0.3799], ["Si", 0.3333, 0.6667, 0.3799], ["Si", 0.3333, 0.1667, 0.3799], ["Si", 0.5, 0.5, 0.3799], ["Si", 0.6667, 0.8333, 0.3799], ["Si", 0.5, 1.0, 0.3799], ["Si", 0.6667, 0.3333, 0.3799], ["Si", 0.8333, 0.6667, 0.3799], ["Si", 0.8333, 0.1667, 0.3799], ["C", 0.1667, 0.6667, 0.366], ["C", 0.3333, 0.0, 0.366], ["C", 0.1667, 0.1667, 0.366], ["C", 0.3333, 0.5, 0.366], ["C", 0.5, 0.8333, 0.366], ["C", 0.5, 0.3333, 0.366], ["C", 0.6667, 0.6667, 0.366], ["C", 0.8333, 0.0, 0.366], ["C", 0.6667, 0.1667, 0.366], ["C", 0.8333, 0.5, 0.366], ["C", 0.0, 0.8333, 0.366], ["C", 0.0, 0.3333, 0.366], ["H", 0.1667, 0.6667, 0.3426], ["H", 0.3333, 0.0, 0.3426], ["H", 0.1667, 0.1667, 0.3426], ["H", 0.3333, 0.5, 0.3426], ["H", 0.5, 0.8333, 0.3426], ["H", 0.5, 0.3333, 0.3426], ["H", 0.6667, 0.6667, 0.3426], ["H", 0.8333, 0.0, 0.3426], ["H", 0.6667, 0.1667, 0.3426], ["H", 0.8333, 0.5, 0.3426], ["H", 0.0, 0.8333, 0.3426], ["H", 0.0, 0.3333, 0.3426], ["Si", 0.998, 0.4978, 0.9983], ["Si", 0.1786, 0.8389, 0.998], ["Si", 0.0031, 0.9985, 0.0001], ["Si", 0.1713, 0.3346, 0.0003], ["Si", 0.34, 0.6655, 0.0004], ["Si", 0.3381, 0.1728, 0.9998], ["Si", 0.5039, 0.501, 0.0018], ["Si", 0.6753, 0.8349, 0.0008], ["Si", 0.5096, 0.9979, 0.0006], ["Si", 0.6664, 0.3288, 0.0017], ["Si", 0.8361, 0.6612, 0.998], ["Si", 0.8368, 0.1699, 0.9988], ["C", 0.1697, 0.6672, 0.0113], ["C", 0.3413, 0.0044, 0.0121], ["C", 0.1683, 0.1657, 0.0137], ["C", 0.3358, 0.4994, 0.0148], ["C", 0.5052, 0.8316, 0.0147], ["C", 0.5028, 0.3341, 0.0149], ["C", 0.6725, 0.6669, 0.0134], ["C", 0.8394, 0.003, 0.0137], ["C", 0.6705, 0.1651, 0.0148], ["C", 0.8345, 0.4973, 0.0139], ["C", 0.006, 0.8322, 0.0119], ["C", 0.0048, 0.3358, 0.0126], ["Si", 0.1665, 0.6666, 0.0542], ["Si", 0.3347, 0.0011, 0.0546], ["Si", 0.1666, 0.1663, 0.0551], ["Si", 0.3334, 0.4999, 0.0556], ["Si", 0.5011, 0.833, 0.0555], ["Si", 0.5002, 0.3332, 0.0556], ["Si", 0.6678, 0.6665, 0.055], ["Si", 0.8344, 0.001, 0.055], ["Si", 0.6675, 0.166, 0.0555], ["Si", 0.8335, 0.4996, 0.055], ["Si", 0.0011, 0.8328, 0.0543], ["Si", 0.0006, 0.3338, 0.0546], ["C", 0.1667, 0.5, 0.0689], ["C", 0.3333, 0.8333, 0.0689], ["C", 0.1667, 1.0, 0.0689], ["C", 0.3333, 0.3333, 0.0689], ["C", 0.5, 0.6667, 0.0689], ["C", 0.5, 0.1667, 0.0689], ["C", 0.6667, 0.5, 0.0689], ["C", 0.8333, 0.8333, 0.0689], ["C", 0.6667, 1.0, 0.0689], ["C", 0.8333, 0.3333, 0.0689], ["C", 0.0, 0.6667, 0.0689], ["C", 0.0, 0.1667, 0.0689], ["Si", 0.1667, 0.5, 0.1104], ["Si", 0.3333, 0.8333, 0.1104], ["Si", 0.1667, 1.0, 0.1104], ["Si", 0.3333, 0.3333, 0.1104], ["Si", 0.5, 0.6667, 0.1104], ["Si", 0.5, 0.1667, 0.1104], ["Si", 0.6667, 0.5, 0.1104], ["Si", 0.8333, 0.8333, 0.1104], ["Si", 0.6667, 1.0, 0.1104], ["Si", 0.8333, 0.3333, 0.1104], ["Si", 0.0, 0.6667, 0.1104], ["Si", 0.0, 0.1667, 0.1104], ["C", 0.1667, 0.6667, 0.1242], ["C", 0.3333, 0.0, 0.1242], ["C", 0.1667, 0.1667, 0.1242], ["C", 0.3333, 0.5, 0.1242], ["C", 0.5, 0.8333, 0.1242], ["C", 0.5, 0.3333, 0.1242], ["C", 0.6667, 0.6667, 0.1242], ["C", 0.8333, 0.0, 0.1242], ["C", 0.6667, 0.1667, 0.1242], ["C", 0.8333, 0.5, 0.1242], ["C", 0.0, 0.8333, 0.1242], ["C", 0.0, 0.3333, 0.1242], ["Si", 0.1667, 0.6667, 0.1656], ["Si", 0.3333, 0.0, 0.1656], ["Si", 0.1667, 0.1667, 0.1656], ["Si", 0.3333, 0.5, 0.1656], ["Si", 0.5, 0.8333, 0.1656], ["Si", 0.5, 0.3333, 0.1656], ["Si", 0.6667, 0.6667, 0.1656], ["Si", 0.8333, 0.0, 0.1656], ["Si", 0.6667, 0.1667, 0.1656], ["Si", 0.8333, 0.5, 0.1656], ["Si", 0.0, 0.8333, 0.1656], ["Si", 0.0, 0.3333, 0.1656], ["C", 1.0, 0.5, 0.1792], ["C", 0.1667, 0.8333, 0.1792], ["C", 0.0, 0.0, 0.1792], ["C", 0.1667, 0.3333, 0.1792], ["C", 0.3333, 0.6667, 0.1792], ["C", 0.3333, 0.1667, 0.1792], ["C", 0.5, 0.5, 0.1792], ["C", 0.6667, 0.8333, 0.1792], ["C", 0.5, 1.0, 0.1792], ["C", 0.6667, 0.3333, 0.1792], ["C", 0.8333, 0.6667, 0.1792], ["C", 0.8333, 0.1667, 0.1792], ["Si", 1.0, 0.5, 0.2207], ["Si", 0.1667, 0.8333, 0.2207], ["Si", 0.0, 0.0, 0.2207], ["Si", 0.1667, 0.3333, 0.2207], ["Si", 0.3333, 0.6667, 0.2207], ["Si", 0.3333, 0.1667, 0.2207], ["Si", 0.5, 0.5, 0.2207], ["Si", 0.6667, 0.8333, 0.2207], ["Si", 0.5, 1.0, 0.2207], ["Si", 0.6667, 0.3333, 0.2207], ["Si", 0.8333, 0.6667, 0.2207], ["Si", 0.8333, 0.1667, 0.2207], ["C", 0.1667, 0.6667, 0.2345], ["C", 0.3333, 0.0, 0.2345], ["C", 0.1667, 0.1667, 0.2345], ["C", 0.3333, 0.5, 0.2345], ["C", 0.5, 0.8333, 0.2345], ["C", 0.5, 0.3333, 0.2345], ["C", 0.6667, 0.6667, 0.2345], ["C", 0.8333, 0.0, 0.2345], ["C", 0.6667, 0.1667, 0.2345], ["C", 0.8333, 0.5, 0.2345], ["C", 0.0, 0.8333, 0.2345], ["C", 0.0, 0.3333, 0.2345], ["H", 0.1667, 0.6667, 0.258], ["H", 0.3333, 0.0, 0.258], ["H", 0.1667, 0.1667, 0.258], ["H", 0.3333, 0.5, 0.258], ["H", 0.5, 0.8333, 0.258], ["H", 0.5, 0.3333, 0.258], ["H", 0.6667, 0.6667, 0.258], ["H", 0.8333, 0.0, 0.258], ["H", 0.6667, 0.1667, 0.258], ["H", 0.8333, 0.5, 0.258], ["H", 0.0, 0.8333, 0.258], ["H", 0.0, 0.3333, 0.258], ["Si", 0.5581, 0.0807, 0.8598], ["Si", 0.2283, 0.3734, 0.7291], ["Hf", 0.7132, 0.8624, 0.8785], ["O", 0.3371, 0.2015, 0.9638], ["O", 0.9984, 0.9903, 0.9631], ["Hf", 0.1839, 0.1814, 0.6618], ["Si", 0.344, 0.3497, 0.9512], ["O", 0.3755, 0.5108, 0.8649], ["Hf", 0.654, 0.6626, 0.7157], ["N", 0.1188, 0.1278, 0.8055], ["O", 0.6718, 0.8678, 0.636], ["O", 0.1372, 0.8521, 0.7045], ["O", 0.5802, 0.9412, 0.8682], ["O", 0.2631, 0.7348, 0.7832], ["Si", 0.7692, 0.7377, 0.8181], ["O", 0.2037, 0.8636, 0.9608], ["O", 0.5312, 0.0072, 0.6371], ["N", 0.8279, 0.1704, 0.6363], ["O", 0.9814, 0.2461, 0.6837], ["O", 0.6521, 0.2305, 0.8783], ["O", 0.5259, 0.9856, 0.9648], ["Si", 0.6384, 0.1788, 0.7623], ["O", 0.2785, 0.0141, 0.8071], ["O", 0.7672, 0.4026, 0.9171], ["O", 0.3383, 0.3175, 0.7411], ["O", 0.5865, 0.1539, 0.7273], ["O", 0.3251, 0.1743, 0.6363], ["O", 0.4863, 0.4866, 0.966], ["O", 0.0421, 0.1767, 0.9024], ["O", 0.2274, 0.0393, 0.7491], ["O", 0.9937, 0.6144, 0.8052], ["Si", 0.6788, 0.0142, 0.6511], ["Si", 0.9854, 0.3109, 0.6511], ["N", 0.0052, 0.4805, 0.6389], ["Si", 0.6359, 0.4934, 0.6515], ["N", 0.6798, 0.5595, 0.8061], ["Si", 0.3121, 0.9292, 0.9297], ["Si", 0.9764, 0.6472, 0.8405], ["O", 0.852, 0.5007, 0.8584], ["Hf", 0.359, 0.7585, 0.868], ["O", 0.8154, 0.2923, 0.7611], ["Si", 0.2233, 0.1015, 0.8301], ["N", 0.5426, 0.6917, 0.9033], ["O", 0.021, 0.0268, 0.6384], ["Hf", 0.4131, 0.9334, 0.8084], ["N", 0.1834, 0.9253, 0.9087], ["Hf", 0.5482, 0.9142, 0.7228], ["N", 0.6535, 0.5114, 0.7435], ["N", 0.1843, 0.6297, 0.6864], ["N", 0.5887, 0.4604, 0.8775], ["Hf", 0.6598, 0.1759, 0.9371], ["O", 0.3618, 0.6703, 0.9651], ["O", 0.1457, 0.7842, 0.6374], ["Hf", 0.9953, 0.8279, 0.9322], ["Hf", 0.3031, 0.1966, 0.7782], ["Hf", 0.4921, 0.4712, 0.8356], ["N", 0.1411, 0.7361, 0.858], ["Hf", 0.5206, 0.7993, 0.9391], ["O", 0.9099, 0.1781, 0.7965], ["Si", 0.0109, 0.0479, 0.8787], ["O", 0.6549, 0.3098, 0.9663], ["O", 0.3851, 0.4638, 0.796], ["N", 0.8986, 0.9008, 0.9022], ["O", 0.345, 0.1453, 0.6968], ["N", 0.832, 0.1755, 0.9614], ["Hf", 0.9014, 0.0713, 0.9354], ["Si", 0.883, 0.5372, 0.941], ["Si", 0.6993, 0.9197, 0.7723], ["O", 0.193, 0.3367, 0.964], ["O", 0.344, 0.8309, 0.7264], ["Si", 0.2014, 0.0187, 0.7141], ["O", 0.4144, 0.7559, 0.8254], ["Si", 0.0922, 0.6174, 0.7778], ["O", 0.0612, 0.2702, 0.7432], ["O", 0.3044, 0.6592, 0.6356], ["N", 0.4898, 0.51, 0.6387], ["Si", 0.9651, 0.2945, 0.7703], ["O", 0.7873, 0.6343, 0.6381], ["N", 0.3743, 0.9666, 0.8599], ["O", 0.9749, 0.4875, 0.9622], ["O", 0.3658, 0.3861, 0.9169], ["O", 0.0682, 0.6435, 0.7435], ["N", 0.8456, 0.6509, 0.9608], ["O", 0.5891, 0.108, 0.8254], ["O", 0.689, 0.8411, 0.9649], ["Si", 0.4744, 0.5127, 0.8941], ["N", 0.6097, 0.4765, 0.6881], ["Si", 0.6414, 0.4562, 0.7768], ["O", 0.2609, 0.3771, 0.694], ["Hf", 0.8828, 0.0486, 0.7058], ["O", 0.2904, 0.5342, 0.7414], ["N", 0.8949, 0.0315, 0.851], ["Si", 0.717, 0.4113, 0.8818], ["O", 0.7011, 0.9975, 0.9166], ["O", 0.4549, 0.0858, 0.9245], ["N", 0.8052, 0.8942, 0.7977], ["O", 0.3575, 0.8129, 0.9147], ["O", 0.7937, 0.0257, 0.7446], ["Hf", 0.3633, 0.5573, 0.6676], ["Si", 0.1783, 0.7286, 0.7148], ["O", 0.6506, 0.7179, 0.8435], ["Si", 0.1442, 0.6429, 0.652], ["N", 0.1538, 0.3358, 0.6384], ["Hf", 0.5254, 0.3125, 0.7181], ["N", 0.1469, 0.029, 0.8616], ["O", 0.9137, 0.7596, 0.8351], ["O", 0.0891, 0.0705, 0.7014], ["N", 0.5764, 0.7619, 0.7546], ["N", 0.6863, 0.0028, 0.6876], ["O", 0.9793, 0.6476, 0.9155], ["N", 0.5462, 0.2688, 0.7745], ["N", 0.5823, 0.0002, 0.7734], ["O", 0.0803, 0.4577, 0.7813], ["Hf", 0.3854, 0.6307, 0.7779], ["O", 0.3782, 0.2556, 0.8293], ["Si", 0.9394, 0.061, 0.8147], ["Si", 0.2013, 0.9095, 0.8728], ["O", 0.4992, 0.6969, 0.6963], ["O", 0.645, 0.3555, 0.6367], ["O", 0.8257, 0.8386, 0.7071]]}, "definitions": "The barrier for holes is the channel's valence edge less the insulator's, and that for electrons is the insulator's conduction edge less the channel's. By our own rule, the glass's valence edge passes over one filled level for every 20 anions, which in oxides usually puts it 0.2 to 0.7 eV under the highest, and with nitrogen can put it further. Its conduction edge passes over up to as many empty levels that are spread over fewer than ten atoms.", "run_times": ["r²SCAN and HSE06 on the channel's crystal (8 atoms): 8 s on 16 vCPUs (Intel Xeon).", "melt, quench and vibrations of the glass with PET-MAD, 6 runs (115 atoms): 2,382 to 3,202 s each on 4 vCPUs (AMD EPYC).", "r²SCAN relaxation of the glass in the DFT code, 6 runs (115 atoms): 391 to 958 s each on 16 vCPUs (Intel Xeon).", "levels of the glass in the DFT code, once with HSE06 and twice with dielectric-dependent PBE0, 6 runs (115 atoms): 568 to 1,178 s each on 16 vCPUs (Intel Xeon).", "melt and quench of the insulator on the channel with PET-MAD, 10 runs (288 atoms): 1,034 to 2,048 s each on 16 vCPUs (AMD EPYC, Intel Xeon).", "r²SCAN relaxation of the stack in the DFT code, 10 runs (384 atoms): 244 to 732 s each on 16 vCPUs (Intel Xeon)."]}